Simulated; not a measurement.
{"material": "amorphous Tm₀.₈Y₀.₂O₁.₅ on monolayer WS₂", "family": "amorphous insulators on monolayer channels", "design": {"channel": "WS2", "host": "Tm", "guest": "Y", "share": 0.2, "nitrogen": 0}, "what": "one cell of amorphous Tm₀.₈Y₀.₂O₁.₅", "formula": "Tm32Y8O60", "method": "Quenched from the melt with the learned potential PET-MAD, which also gave the vibrations, and relaxed with its cell in r²SCAN (our DFT code). The gap with vibrations is from one snapshot, so its difference from the gap at rest is noisy. A gap is at Γ. It passes over one filled level for every 20 anions, and up to as many empty ones that are spread over fewer than ten atoms. The optical permittivity is from r²SCAN in VASP.", "check_against_measurements": {"summary": "This method failed its check, against 20 barriers for holes by photoemission on MoS₂ and WS₂ of one or more layers. A change of insulator was 1.31 eV off (root mean square), where 0.5 was allowed and predicting no change gives 1.28. The values were 1.0 eV off, and the worst, one each of TiO₂ and ZnO, 2.5 eV. Three changes of channel on silica were 0.95 eV off, against 0.57. Six conduction edges by internal photoemission were from 0.4 eV too low to 1.4 eV too high. These figures are from before hydrogen was tethered to the anions in the melt. The channel's gap, which the barrier for electrons subtracts, is unchecked, as are the density, the permittivity and the bonds.", "properties": {}}, "known_limit": "Where our DFT code holds a lanthanide's 4f shell in the core, it uses pslibrary's PAW files with an added f projector. That projector was set by agreement with VASP, so a repeat in VASP isn't wholly independent.", "caveats": ["The learned potential treated Tm as Lu. DFT has Tm with its 4f shell in the core, so the edges leave out any 4f levels.", "By our own rule, a cell is partly crystallised if its cations' strongest Bragg peak is over half a perfect crystal's. Glassy ones have 0.15 to 0.4 of it, and some lie between.", "The hybrid's gaps of these glasses can miss those of real films by about 2 eV either way. Silica's is 9.9 eV against a measured 8.9 (Afanas'ev and Stesmans, 2000)."], "quench_ps": 13.8, "partly_crystallised": false, "density_g_cm3": 8.131, "optical_permittivity_zz": 3.735, "gap_ev": {"r2scan": 4.031, "hse06": 5.014, "dielectric_dependent_pbe0": 5.906, "dielectric_dependent_pbe0_with_vibrations": 5.733}, "cations": {"Tm": {"anions_around": 6.219, "median_bond_angstrom": 2.238}, "Y": {"anions_around": 6.125, "median_bond_angstrom": 2.291}}, "largest_force_left_ev_angstrom": 0.028, "structure_from_learned_potential": {"lattice_angstrom": [[11.316, 0.0, 0.0], [0.0, 11.316, 0.0], [0.0, 0.0, 11.316]], "sites_fractional": [["Y", 0.267, 0.4601, 0.3489], ["Y", 0.5632, 0.8041, 0.1601], ["O", 0.4585, 0.1307, 0.5211], ["Tm", 0.8029, 0.1148, 0.4743], ["Tm", 0.6692, 0.3586, 0.2413], ["O", 0.6589, 0.4782, 0.0924], ["Tm", 0.8097, 0.579, 0.1683], ["Tm", 0.6835, 0.5488, 0.9026], ["O", 0.4761, 0.8203, 0.335], ["O", 0.5031, 0.6105, 0.5912], ["Tm", 0.4684, 0.4887, 0.0676], ["O", 0.5478, 0.1714, 0.1343], ["Y", 0.5839, 0.7655, 0.7041], ["Tm", 0.0375, 0.7488, 0.0897], ["O", 0.6625, 0.2052, 0.3532], ["O", 0.2644, 0.1015, 0.2319], ["O", 0.2226, 0.8365, 0.6555], ["Y", 0.0292, 0.9905, 0.8675], ["O", 0.6721, 0.0551, 0.5866], ["O", 0.5098, 0.4858, 0.8853], ["Tm", 0.1619, 0.1761, 0.3685], ["Tm", 0.2375, 0.996, 0.0799], ["Y", 0.7207, 0.4547, 0.5924], ["O", 0.1132, 0.6247, 0.9588], ["O", 0.8456, 0.424, 0.264], ["O", 0.838, 0.2898, 0.5631], ["O", 0.6268, 0.454, 0.4094], ["O", 0.1688, 0.846, 0.1677], ["Tm", 0.2825, 0.1898, 0.5994], ["O", 0.7333, 0.9706, 0.3445], ["Tm", 0.0001, 0.2415, 0.136], ["O", 0.6045, 0.7187, 0.9802], ["Tm", 0.3368, 0.9501, 0.7475], ["O", 0.552, 0.3435, 0.624], ["Tm", 0.4164, 0.5006, 0.7228], ["Tm", 0.2357, 0.236, 0.8691], ["Tm", 0.1299, 0.446, 0.6466], ["Y", 0.1682, 0.4824, 0.083], ["O", 0.8473, 0.6383, 0.9892], ["Tm", 0.5597, 0.6369, 0.4121], ["O", 0.4925, 0.9078, 0.847], ["O", 0.8964, 0.1225, 0.8291], ["Tm", 0.7706, 0.8259, 0.951], ["Tm", 0.0458, 0.6603, 0.3923], ["Tm", 0.4016, 0.77, 0.9499], ["Tm", 0.3628, 0.2378, 0.1505], ["O", 0.1075, 0.4941, 0.4528], ["O", 0.0998, 0.126, 0.013], ["O", 0.9515, 0.0525, 0.5637], ["O", 0.2045, 0.0509, 0.4971], ["O", 0.3157, 0.3774, 0.0155], ["O", 0.9992, 0.4076, 0.049], ["O", 0.098, 0.2806, 0.5455], ["O", 0.6237, 0.1599, 0.868], ["O", 0.7164, 0.5992, 0.7218], ["O", 0.0601, 0.3488, 0.7992], ["O", 0.4007, 0.6572, 0.115], ["Tm", 0.8749, 0.7135, 0.6604], ["Tm", 0.5617, 0.1655, 0.6912], ["O", 0.3949, 0.6915, 0.7852], ["O", 0.759, 0.8225, 0.7723], ["Tm", 0.3319, 0.7216, 0.5557], ["O", 0.3152, 0.2989, 0.439], ["O", 0.1509, 0.1056, 0.7474], ["O", 0.2878, 0.3532, 0.7169], ["O", 0.8124, 0.2076, 0.1058], ["Y", 0.9478, 0.3788, 0.4239], ["Y", 0.5467, 0.9623, 0.4666], ["O", 0.4585, 0.3844, 0.2402], ["O", 0.6702, 0.947, 0.0716], ["O", 0.0116, 0.838, 0.7366], ["O", 0.1899, 0.7741, 0.4282], ["O", 0.2312, 0.8755, 0.9018], ["O", 0.165, 0.6037, 0.2339], ["O", 0.4155, 0.9089, 0.0877], ["O", 0.2474, 0.5873, 0.6562], ["O", 0.1759, 0.3333, 0.2221], ["O", 0.3453, 0.1325, 0.9909], ["Tm", 0.1533, 0.7156, 0.7836], ["Tm", 0.702, 0.0876, 0.1951], ["O", 0.9772, 0.2001, 0.3226], ["O", 0.7965, 0.4026, 0.8526], ["O", 0.8697, 0.551, 0.5062], ["O", 0.9442, 0.8813, 0.0039], ["Tm", 0.5063, 0.295, 0.4417], ["O", 0.9459, 0.7906, 0.4936], ["Tm", 0.7816, 0.23, 0.9197], ["Tm", 0.7983, 0.7997, 0.3767], ["Tm", 0.9619, 0.491, 0.8825], ["Tm", 0.5156, 0.0498, 0.9772], ["O", 0.3853, 0.1322, 0.7523], ["O", 0.6861, 0.6874, 0.264], ["O", 0.0111, 0.5905, 0.7269], ["O", 0.3723, 0.6132, 0.3897], ["Tm", 0.298, 0.7519, 0.2668], ["O", 0.6709, 0.7729, 0.51], ["O", 0.4508, 0.8725, 0.6037], ["Tm", 0.0842, 0.9159, 0.5556], ["Tm", 0.9843, 0.1995, 0.6782], ["O", 0.929, 0.7088, 0.2459]]}, "structure_after_r2scan": {"lattice_angstrom": [[11.311, 0.314, 0.156], [0.314, 11.192, -0.374], [0.156, -0.374, 11.441]], "sites_fractional": [["Y", 0.2746, 0.4595, 0.3472], ["Y", 0.5666, 0.7984, 0.1587], ["O", 0.4637, 0.1338, 0.5227], ["Tm", 0.8087, 0.1171, 0.4717], ["Tm", 0.6714, 0.3492, 0.2362], ["O", 0.6658, 0.4544, 0.0766], ["Tm", 0.8275, 0.5562, 0.1545], ["Tm", 0.6803, 0.547, 0.8977], ["O", 0.478, 0.8203, 0.3342], ["O", 0.5151, 0.6055, 0.5864], ["Tm", 0.4691, 0.4794, 0.0666], ["O", 0.5484, 0.1658, 0.1377], ["Y", 0.5831, 0.77, 0.7022], ["Tm", 0.0372, 0.7587, 0.0905], ["O", 0.6651, 0.2019, 0.3517], ["O", 0.274, 0.1018, 0.2325], ["O", 0.2187, 0.842, 0.6636], ["Y", 0.0245, 0.0006, 0.8776], ["O", 0.6773, 0.06, 0.5827], ["O", 0.4999, 0.5013, 0.8843], ["Tm", 0.1593, 0.1734, 0.3692], ["Tm", 0.2341, 0.9937, 0.0815], ["Y", 0.7083, 0.4655, 0.5865], ["O", 0.1132, 0.6219, 0.9605], ["O", 0.8508, 0.4086, 0.2629], ["O", 0.8355, 0.2988, 0.5621], ["O", 0.6247, 0.4472, 0.4047], ["O", 0.1672, 0.8496, 0.1744], ["Tm", 0.2853, 0.1809, 0.5926], ["O", 0.7376, 0.9595, 0.3411], ["Tm", 0.9846, 0.254, 0.1502], ["O", 0.6051, 0.7206, 0.9713], ["Tm", 0.3292, 0.9521, 0.7619], ["O", 0.5517, 0.35, 0.6257], ["Tm", 0.4194, 0.5022, 0.7158], ["Tm", 0.2472, 0.2433, 0.8608], ["Tm", 0.1377, 0.4461, 0.6438], ["Y", 0.1599, 0.4794, 0.0862], ["O", 0.8405, 0.6362, 0.9831], ["Tm", 0.5623, 0.6343, 0.4038], ["O", 0.4895, 0.9014, 0.8488], ["O", 0.895, 0.1385, 0.8394], ["Tm", 0.7729, 0.8202, 0.9431], ["Tm", 0.0557, 0.6626, 0.3869], ["Tm", 0.4102, 0.7582, 0.9482], ["Tm", 0.3598, 0.235, 0.1497], ["O", 0.1065, 0.4961, 0.4524], ["O", 0.0851, 0.1209, 0.0329], ["O", 0.952, 0.0633, 0.5704], ["O", 0.204, 0.0458, 0.4894], ["O", 0.315, 0.3744, 0.0151], ["O", 0.9801, 0.4278, 0.0598], ["O", 0.0945, 0.2805, 0.5486], ["O", 0.6158, 0.1644, 0.8728], ["O", 0.717, 0.6044, 0.7267], ["O", 0.0779, 0.3516, 0.8042], ["O", 0.4153, 0.6587, 0.1183], ["Tm", 0.877, 0.7166, 0.6569], ["Tm", 0.5613, 0.1716, 0.6945], ["O", 0.3877, 0.7003, 0.7735], ["O", 0.7527, 0.8319, 0.7668], ["Tm", 0.3355, 0.7242, 0.5594], ["O", 0.3141, 0.2968, 0.4367], ["O", 0.1513, 0.1025, 0.7525], ["O", 0.2965, 0.3542, 0.7122], ["O", 0.8018, 0.2088, 0.1143], ["Y", 0.9458, 0.3852, 0.43], ["Y", 0.5521, 0.9553, 0.4717], ["O", 0.4534, 0.3878, 0.236], ["O", 0.6676, 0.9386, 0.0696], ["O", 0.0059, 0.8394, 0.7404], ["O", 0.1904, 0.7774, 0.4333], ["O", 0.2201, 0.8737, 0.9098], ["O", 0.1819, 0.6026, 0.2353], ["O", 0.4169, 0.9043, 0.0848], ["O", 0.2519, 0.5864, 0.6463], ["O", 0.1678, 0.3363, 0.2223], ["O", 0.3407, 0.1246, 0.9873], ["Tm", 0.1526, 0.7199, 0.7856], ["Tm", 0.7064, 0.0766, 0.1965], ["O", 0.9734, 0.1944, 0.3271], ["O", 0.8069, 0.3984, 0.8442], ["O", 0.857, 0.5605, 0.5027], ["O", 0.9381, 0.885, 0.0038], ["Tm", 0.508, 0.2927, 0.4439], ["O", 0.945, 0.7946, 0.4934], ["Tm", 0.766, 0.2443, 0.9328], ["Tm", 0.799, 0.7847, 0.3758], ["Tm", 0.9644, 0.496, 0.8813], ["Tm", 0.5199, 0.0428, 0.9786], ["O", 0.3842, 0.1329, 0.7487], ["O", 0.6904, 0.6722, 0.2562], ["O", 0.0117, 0.5896, 0.7278], ["O", 0.3764, 0.615, 0.3885], ["Tm", 0.3025, 0.7567, 0.2701], ["O", 0.6646, 0.7745, 0.5061], ["O", 0.4472, 0.8792, 0.6072], ["Tm", 0.0847, 0.9193, 0.5603], ["Tm", 0.9784, 0.2121, 0.6884], ["O", 0.936, 0.6941, 0.2392]]}, "run_times": ["r²SCAN and HSE06 on the channel in our DFT code, 2 runs (3 to 12 atoms): 22 to 28 s each on 16 vCPUs (AMD EPYC, Intel Xeon).", "melt, quench and vibrations of the glass with PET-MAD, 6 runs (100 atoms): 1,908 to 2,593 s each on 4 vCPUs (AMD EPYC).", "r²SCAN relaxation of the glass in our DFT code, 6 runs (100 atoms): 196 to 420 s each on 16 vCPUs (AMD EPYC).", "levels of the glass in our DFT code, once with HSE06 and twice with dielectric-dependent PBE0, 6 runs (100 atoms): 284 to 430 s each on 16 vCPUs (AMD EPYC, Intel Xeon).", "melt and quench of the film with PET-MAD, 16 runs (122 atoms): 1,305 to 2,441 s each on 4 vCPUs (AMD EPYC).", "relaxation of the sheet on the film with PET-MAD and D3, 16 runs (158 atoms): 362 to 677 s each on 4 vCPUs (AMD EPYC, Intel Xeon).", "r²SCAN+rVV10 relaxation of the stack in our DFT code, 16 runs (158 atoms): 66 to 183 s each on 16 vCPUs (AMD EPYC, Intel Xeon)."]}